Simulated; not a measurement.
{"formula": "Sn4As3", "space_group": "R-3m", "property": "a first look at the phonon spectrum and its stability", "method": {"name": "harmonic phonons in a learned potential, starting from the crystal as relaxed in r²SCAN+rVV10", "program": "the learned potential PET-OMAD", "settings": {"potential": "PET-OMAD"}, "run_in": "PET-OMAD", "by_quantity": ["standard entropy: PET-OMAD, harmonic, on a structure that the potential relaxed and DFT didn't, at 298 K", "heat capacity: PET-OMAD, harmonic, at constant volume, on a structure that the potential relaxed and DFT didn't, at 298 K", "highest phonon at Γ without LO–TO splitting: PET-OMAD, harmonic, on a structure that the potential relaxed and DFT didn't"], "in_general": "The potential, and not DFT, relaxes the crystal. Force constants come from moving each atom in a supercell. A potential has no electric fields or spins, so the LO–TO splitting is missing. In PET-MAD, 14 of 217 non-magnetic crystals known at room temperature have imaginary modes, and nine in ten of the stable ones' entropies lie within 8% of measured ones (CRC Handbook; Robie and Hemingway, 1995). The potential gives the forces, and no DFT is run. Our own scripts relax the crystal, and find the force constants and frequencies at the calculated wavevectors. phonopy interpolates, and the scripts sum over its modes."}, "notes": ["Dispersion: every mode's frequency in cm⁻¹ along three lines from Γ, in the reciprocal axes of the conventional cell, up to the wave that doubles the primitive cell. A point with * is interpolated."], "structure": {"cell": {"a": 4.092, "c": 36.103}, "sites": [["Sn", "6c", 0, 0, 0.1357], ["Sn", "6c", 0, 0, 0.289], ["As", "3a", 0, 0, 0], ["As", "6c", 0, 0, 0.4297]], "relaxed_in": "r²SCAN+rVV10", "starting_structure": "a calculated one from the Materials Project"}, "values": {"has_no_imaginary_phonon_by_a_learned_potential": true, "lowest_optical_phonon_at_Γ_(negative_if_imaginary)_by_a_learned_potential_in_cm⁻¹": 55, "highest_phonon_at_Γ_without_the_LO_shift_by_a_learned_potential_in_cm⁻¹": 163, "lowest_phonon_among_the_waves_that_double_the_cell_(negative_if_imaginary)_by_a_learned_potential_in_cm⁻¹": 25, "most_imaginary_phonon_(negative_or_0_if_there_is_none)_by_a_learned_potential_in_cm⁻¹": 0, "top_of_the_phonon_spectrum_by_a_learned_potential_in_cm⁻¹": 163, "mean_phonon_frequency_by_a_learned_potential_in_cm⁻¹": 106, "ratio_of_the_lowest_phonon_gap's_upper_edge_to_its_lower_(1_if_there_is_no_gap)_by_a_learned_potential": 1, "zero-point_energy_by_a_learned_potential_in_meV_per_atom": 19.8, "vibrational_entropy_at_298_K_by_a_learned_potential_in_J/(K·mol_of_atoms)": 44.0, "harmonic_heat_capacity_at_298_K_by_a_learned_potential_in_J/(K·mol_of_atoms)": 24.3}, "notes_on_the_results": {"notes": ["Harmonic phonons in the learned potential PET-OMAD, which learned PBEsol, from moving each atom in a supercell at least 16 Å across. The potential itself relaxed the crystal, to 24.56 Å³ per atom, and every value here is for that structure, which DFT didn't relax.", "Stability: no mode is imaginary at the wavevectors that were calculated, and the interpolation finds none between them, though it can miss a weak instability to a uniform strain.", "At Γ the optical modes are at 55 (×2), 58 (×2), 84, 90, 94 (×2), 110 (×2), 118, 139 (×2), 141, 152, 154 (×2) and 163 cm⁻¹. No mode elsewhere is higher.", "On the zone's boundary, where a wave doubles the cell, the lowest mode at each point is 25 cm⁻¹ at q = (0, 0, 3/2), 41 cm⁻¹ at q = (1/2, 0, 1/2) and 43 cm⁻¹ at q = (0, 1/2, 1). The softest has 78% of its kinetic energy on Sn and 22% on As, and moves the atoms mostly perpendicular to c. Sn moves furthest. Here q is in the reciprocal axes of the conventional cell.", "The spectrum has no gap wider than 6 cm⁻¹.", "The mean frequency is 106 cm⁻¹. By element it is 90 for Sn and 127 for As. At 298 K the root-mean-square displacement along one axis, averaged over all directions, is 0.115 Å for Sn and 0.105 Å for As.", "The zero-point energy is 19.8 meV per atom, and the vibrational free energy, with it, is −57 meV per atom at 298 K, −225 at 600 K and −507 at 1000 K. At 298 K the entropy is 44.0 and the heat capacity at constant volume 24.3 J/(K·mol of atoms), which is 98% of 3R. These leave out anharmonicity, thermal expansion and any part of the electrons or spins.", "Along (ζ, 0, 0), ζ = 0: 0 (×3), 55 (×2), 58 (×2), 84, 90, 94 (×2), 110 (×2), 118, 139 (×2), 141, 152, 154 (×2), 163; ζ = 3/8*: 40, 40, 58, 61, 70, 70, 77, 91, 94, 96, 107, 124, 132, 134, 142, 147, 148, 150, 151, 157, 162; ζ = 3/4: 36, 41, 51, 57, 65, 66, 67, 90, 91, 96, 107, 123, 123, 127, 134, 141, 145, 149, 153, 155, 160; ζ = 9/8*: 26, 34, 40, 41, 53, 64, 74, 76, 89, 90, 113, 118, 125, 128, 130, 143, 145, 149, 150, 154, 158; ζ = 3/2: 43, 53, 55, 63, 64, 74, 82, 84, 90, 96, 109, 127, 136, 137, 144, 149, 150, 153, 153, 158, 159.", "Along (ζ, ζ, 0), ζ = 0: as above; ζ = 1/6*: 41, 46, 49, 67, 67, 69, 72, 80, 88, 108, 108, 114, 131, 132, 134, 147, 147, 150, 151, 153, 157; ζ = 1/4: 53, 56, 60, 65, 66, 76, 78, 93, 94, 102, 106, 115, 133, 139, 144, 146, 148, 149, 152, 155, 158; ζ = 1/3*: 55, 58, 59, 67, 70, 80, 82, 95, 96, 103, 109, 111, 136, 139, 145, 146, 147, 148, 152, 158, 158; ζ = 1/2: 43, 53, 55, 63, 64, 74, 82, 84, 90, 96, 109, 127, 136, 137, 144, 149, 150, 153, 153, 158, 159.", "Along (0, 0, ζ), ζ = 0: as above; ζ = 3/8*: 8 (×2), 12, 50 (×2), 62 (×2), 76, 93 (×2), 97, 111 (×2), 120, 139 (×2), 140, 152, 154 (×2), 162; ζ = 3/4*: 15 (×2), 23, 44 (×2), 66, 67 (×2), 92 (×2), 105, 115 (×2), 125, 139, 141 (×2), 152, 153 (×2), 161; ζ = 9/8*: 22 (×2), 34, 38 (×2), 56, 72 (×2), 91 (×2), 113, 118 (×2), 130, 136, 143 (×2), 150, 151 (×2), 160; ζ = 3/2: 25 (×2), 35 (×2), 44, 47, 73 (×2), 90 (×2), 116, 120 (×2), 132, 136, 144 (×2), 148, 149 (×2), 160."]}, "run_times": {"this_calculation": ["The learned potential PET-OMAD, relaxation, and finite-displacement phonons in a supercell (224 atoms, 42 displacements): 33 s on 4 vCPUs (AMD EPYC).", "phonopy, phonon spectrum and thermal properties from given force constants (7 atoms): 2 s on 4 vCPUs (AMD EPYC).", "phonopy, phonon dispersion from given force constants (7 atoms): 2 s on 4 vCPUs (AMD EPYC).", "Together these used 2.5 vCPU-minutes."]}}